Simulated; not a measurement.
{"material": "amorphous In₆₈Sn₂₃Si₉ oxide", "family": "amorphous oxide semiconductors", "design": {"base": "In", "second": "Sn", "second_percent": 23, "third": "Si", "third_percent": 9, "fourth": null, "fourth_percent": 0}, "nominal_atomic_percent": {"In": 25.56, "O": 62.41, "Si": 3.38, "Sn": 8.65}, "method": "One cell of this glass, which learned potentials quenched from the melt and DFT then relaxed. One cell's values scatter about the glass's. Springs kept the hot anions from pairing. So fast a quench leaves more disorder than a real glass has, and the composition may really crystallise or unmix. VASP then calculated the cells in r²SCAN+rVV10 at one k-point, without spin. A learned potential proposes how the ions follow a strain or a field, and directions in which it slides are pinned. That can leave one cell's modulus a fifth too high. The moduli are Voigt's averages, an upper bound. Neighbours are counted within 1.32 times the cation's usual distance to its three nearest anions, and their means are over the cations. The mean bond length averages each kind of bond's median. The formation energy is from the elements' crystals and molecules, with no correction. The electrons' responses are plain r²SCAN's. The spectrum is of independent electrons on a finer mesh, with the empty bands raised by HSE06's shift. Tauc's line is fitted where α is 30,000 to 200,000 per cm, and no gap is given where it ends well below the cells' lowest transitions. The index is at 633 nm, from ε∞ in a finite field, with that spectrum's dispersion.", "check_against_measurements": {"summary": "Against measurements on dense films and bulk glasses of oxides and oxynitrides, this method's mean error, and its root-mean-square error in a change, were: density 1% low and 5% (45 cases); Young's modulus 18% low and 21% (29 cases); index 1% high and 3% (34 cases); dielectric constant κ 3% low and 37% (76 cases); Tauc gap 13% low and 23% (31 cases, and 1 with no value). Over amorphous materials of all sorts, they were 1% high and 2% for 50 bond lengths, and 1% high and 13% for 53 coordination numbers. No formation energy or thermal conductivity was compared.", "properties": {"density": {"bar": "met", "least_change_taken_as_resolved": "12%"}, "Young's modulus": {"bar": "missed, with an error in a change of 21% (23% among films), against a bar of 11% and 64% for predicting no change", "least_change_taken_as_resolved": "26%"}, "refractive index": {"bar": "missed, with an error in a change of 4.1% among films, against a bar of 3.5% and 19% for predicting no change", "least_change_taken_as_resolved": "7%"}, "dielectric constant κ": {"bar": "missed, with an error in a change of 37% (45% among films), against a bar of 15% and 90% for predicting no change", "least_change_taken_as_resolved": "57%"}, "mean bond length": {"bar": "missed, with an error in a change of 2.7% among films, against a bar of 2% and 22% for predicting no change", "least_change_taken_as_resolved": "4%"}, "mean coordination number": {"bar": "missed, with an error in a change of 13% (15% among films), against a bar of 10% and 69% for predicting no change", "least_change_taken_as_resolved": "17%"}}}, "atoms_in_the_cell": {"In": 26, "O": 63, "Si": 3, "Sn": 9}, "density_g_per_cm3": 6.424, "youngs_modulus_gpa": 105.789, "mean_coordination": 5.526, "mean_bond_length_angstrom": 2.112, "formation_energy_ev_per_atom": -1.88, "bulk_modulus_gpa": 98.708, "shear_modulus_gpa": 40.03, "failures": [], "structure_from_the_learned_potential": {"cubic_cell_side_angstrom": 11.02, "positions_angstrom": {"In": [[0.226, 6.078, 6.351], [10.108, 2.592, 10.982], [7.292, 2.299, 5.439], [8.078, 5.308, 7.314], [2.542, 3.523, 6.445], [7.422, 7.092, 4.829], [5.588, 0.274, 3.107], [1.85, 1.011, 8.941], [1.375, 4.061, 1.216], [10.203, 6.19, 10.002], [6.519, 2.355, 0.531], [3.2, 9.105, 3.805], [7.49, 10.356, 10.821], [8.207, 4.683, 2.218], [5.813, 7.882, 2.116], [1.518, 8.746, 8.497], [1.55, 7.684, 0.766], [8.825, 0.646, 2.977], [4.494, 6.167, 6.667], [10.483, 3.094, 4.049], [3.122, 0.509, 5.744], [2.083, 4.984, 9.188], [5.231, 1.128, 8.378], [3.336, 0.015, 0.768], [6.75, 7.19, 9.835], [4.679, 5.021, 1.028]], "O": [[1.266, 6.95, 9.798], [6.082, 2.977, 7.849], [3.734, 0.824, 9.954], [9.529, 9.707, 5.81], [7.145, 0.687, 6.956], [10.211, 5.128, 8.02], [6.779, 5.223, 8.96], [4.525, 9.701, 2.079], [10.242, 1.114, 7.172], [5.468, 6.771, 0.322], [1.707, 9.804, 1.039], [2.586, 2.262, 4.711], [10.314, 7.721, 3.228], [3.329, 9.095, 9.282], [10.938, 2.882, 2.013], [3.849, 4.634, 5.134], [8.612, 9.867, 8.755], [0.105, 7.97, 7.301], [5.414, 2.019, 4.655], [0.583, 10.318, 9.387], [10.427, 1.027, 4.322], [6.454, 5.673, 5.994], [0.912, 1.362, 10.956], [1.639, 10.734, 7.091], [9.303, 0.537, 10.629], [9.203, 2.661, 9.014], [0.387, 3.794, 5.803], [2.909, 4.338, 2.655], [9.666, 10.143, 1.869], [4.996, 10.153, 7.468], [10.537, 8.362, 0.205], [4.186, 4.741, 8.307], [2.118, 5.591, 7.161], [1.326, 3.014, 8.259], [8.612, 7.134, 8.829], [1.743, 10.358, 4.521], [0.629, 5.996, 1.768], [3.587, 7.48, 5.199], [5.307, 3.587, 10.4], [8.691, 3.51, 6.357], [5.937, 9.234, 9.803], [6.852, 1.033, 9.753], [7.32, 0.251, 4.388], [8.388, 2.736, 3.556], [0.229, 4.353, 10.442], [7.446, 8.613, 0.852], [2.631, 7.581, 2.53], [3.474, 1.75, 7.373], [1.096, 6.135, 4.394], [4.909, 6.159, 2.895], [9.882, 5.093, 3.532], [9.163, 6.716, 6.037], [7.675, 6.665, 2.797], [6.443, 8.75, 4.032], [5.738, 3.594, 2.17], [8.299, 3.344, 0.683], [4.613, 10.422, 4.844], [7.22, 8.448, 6.61], [4.032, 1.42, 2.193], [2.858, 4.932, 0.064], [7.02, 0.583, 1.567], [5.116, 7.487, 8.163], [8.93, 6.174, 0.624]], "Si": [[5.586, 4.107, 8.874], [10.976, 6.254, 3.222], [4.804, 9.0, 8.65]], "Sn": [[9.127, 8.479, 7.336], [0.103, 10.803, 5.716], [8.62, 0.805, 8.469], [4.127, 3.014, 3.557], [10.418, 3.151, 7.482], [9.137, 7.956, 1.648], [10.958, 10.494, 0.247], [3.137, 6.066, 3.818], [6.448, 10.04, 5.784]]}}, "structure_relaxed_by_dft": {"cubic_cell_side_angstrom": 10.998, "positions_angstrom": {"In": [[0.25, 6.096, 6.315], [10.053, 2.614, 10.995], [7.252, 2.297, 5.519], [8.079, 5.335, 7.291], [2.547, 3.511, 6.442], [7.444, 7.079, 4.789], [5.581, 0.273, 3.103], [1.857, 1.035, 8.947], [1.364, 4.03, 1.183], [10.21, 6.209, 9.939], [6.527, 2.352, 0.504], [3.155, 9.092, 3.761], [7.475, 10.329, 10.8], [7.943, 4.523, 2.421], [5.739, 7.869, 2.133], [1.595, 8.763, 8.466], [1.549, 7.68, 0.739], [8.794, 0.614, 3.004], [4.49, 6.138, 6.596], [10.468, 3.08, 4.048], [3.109, 0.495, 5.739], [2.1, 4.995, 9.146], [5.213, 1.108, 8.378], [3.291, 0.066, 0.777], [6.961, 7.076, 10.034], [4.662, 5.013, 1.009]], "O": [[1.295, 6.962, 9.75], [6.101, 2.95, 7.825], [3.743, 0.906, 9.97], [9.498, 9.697, 5.764], [7.155, 0.663, 6.967], [10.236, 5.131, 7.986], [6.745, 5.241, 8.916], [4.48, 9.713, 2.074], [10.259, 1.111, 7.18], [5.412, 6.785, 0.324], [1.7, 9.801, 1.106], [2.578, 2.243, 4.698], [10.236, 7.672, 3.213], [3.385, 9.143, 9.359], [10.928, 2.844, 2.025], [3.836, 4.611, 5.097], [8.676, 9.847, 8.752], [0.155, 8.003, 7.259], [5.412, 2.024, 4.652], [0.639, 10.3, 9.418], [10.398, 1.022, 4.329], [6.464, 5.633, 5.931], [0.938, 1.39, 10.965], [1.647, 10.69, 7.095], [9.29, 0.551, 10.639], [9.192, 2.66, 9.011], [0.405, 3.771, 5.79], [2.903, 4.315, 2.617], [9.656, 10.115, 1.885], [5.018, 10.112, 7.487], [10.523, 8.347, 0.215], [4.161, 4.665, 8.237], [2.128, 5.596, 7.117], [1.336, 3.021, 8.262], [8.634, 7.105, 8.716], [1.713, 10.335, 4.502], [0.552, 5.976, 1.706], [3.526, 7.471, 5.149], [5.312, 3.594, 10.372], [8.682, 3.51, 6.374], [6.067, 9.079, 9.728], [6.841, 1.024, 9.739], [7.287, 0.225, 4.402], [8.335, 2.703, 3.624], [0.195, 4.365, 10.418], [7.377, 8.7, 1.003], [2.639, 7.541, 2.474], [3.474, 1.741, 7.357], [1.066, 6.074, 4.327], [4.9, 6.117, 2.905], [9.802, 5.039, 3.497], [9.183, 6.708, 5.977], [7.651, 6.598, 2.753], [6.398, 8.71, 4.029], [5.806, 3.634, 2.183], [8.271, 3.412, 0.722], [4.587, 10.39, 4.84], [7.223, 8.414, 6.589], [4.068, 1.477, 2.168], [2.852, 4.9, 0.041], [7.017, 0.607, 1.572], [4.957, 7.435, 8.081], [8.669, 6.347, 0.346]], "Si": [[5.578, 4.099, 8.831], [10.894, 6.198, 3.181], [4.837, 8.918, 8.657]], "Sn": [[9.136, 8.475, 7.296], [0.105, 10.778, 5.714], [8.623, 0.804, 8.461], [4.118, 3.019, 3.571], [10.413, 3.159, 7.478], [9.086, 7.931, 1.623], [10.95, 10.492, 0.283], [3.105, 6.045, 3.781], [6.412, 9.995, 5.787]]}}, "run_times": ["melt and quench on the learned potential PET-MAD-S 1.6 (with VASP's single points, to correct its pressure), 6 runs (101 to 104 atoms): 2,508 to 6,248 s each on 16 vCPUs (AMD EPYC, Intel Xeon).", "r²SCAN+rVV10 relaxation in VASP, 6 runs (101 to 104 atoms): 639 to 3,923 s each on 16 vCPUs (AMD EPYC, Intel Xeon).", "r²SCAN response to a field in VASP, 4 runs (101 to 104 atoms): 1,937 to 3,043 s each on 16 vCPUs (AMD EPYC, Intel Xeon).", "r²SCAN+rVV10 force constants in VASP, 4 runs (101 to 104 atoms): 1,018 to 1,388 s each on 16 vCPUs (AMD EPYC).", "r²SCAN+rVV10 elastic constants in VASP, 6 runs (101 to 104 atoms): 1,097 to 2,063 s each on 16 vCPUs (AMD EPYC).", "HSE06 levels in VASP, 4 runs (101 to 104 atoms): 202 to 482 s each on 16 vCPUs (AMD EPYC).", "r²SCAN optical spectrum in VASP, 4 runs (101 to 104 atoms): 1,615 to 2,098 s each on 16 vCPUs (AMD EPYC)."]}